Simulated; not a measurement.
{"formula": "Sm3SbO7", "space_group": "Cmcm", "property": "Bader charges", "method": {"name": "r²SCAN, with Bader's analysis of the density", "program": "our DFT code", "known_error": "In our tests on ten compounds of lanthanides with 4f in the core, our DFT code's charge on the lanthanide was 0.03 to 0.08 e higher than VASP's, and no other element's differed by more."}, "notes": ["Sites are numbered by element in the order of the structure's list, and are given only where an element's atoms differ by 0.05 e or more.", "A Bader charge is not an oxidation state: in a salt it's usually smaller, and in an alloy it also counts how the atoms share the space.", "Our own script averages the atoms' charges, and gives any maximum of the density on a bond between two like atoms of a non-metal or metalloid to those atoms.", "The values leave out spin–orbit coupling.", "The remaining notes are on the crystal's structure and ground state.", "Sm is calculated as trivalent, with its 4f electrons held in the core, so their moment and levels are left out. Its PAW file is pslibrary's, regenerated with an added f projector that was set by agreement with VASP.", "Sm's empty 4f level may really lie below the conduction band, and narrow the gap.", "The gap in r²SCAN is usually too narrow, unless a real 4f level lies inside it.", "The ground state's values with spin–orbit coupling are our DFT code's without it, plus the changes that VASP finds in r²SCAN, since our DFT code can't add it with our PAW files that hold 4f electrons in the core."], "values": {"mean_charges_e": {"Sm": 2.22, "Sb": 3.06, "O": -1.39}, "charges_of_unlike_sites_e": {"O1": -1.42, "O2": -1.36, "O3": -1.44, "O4": -1.37}, "mean_basin_volumes_Å3": {"Sm": 15.3, "Sb": 9.1, "O": 14.2}}, "structure": {"cell": {"a": 7.566, "b": 10.726, "c": 7.614}, "sites": [["Sm", "4a", 0, 0, 0], ["Sm", "8g", 0.2338, 0.2667, 0.25], ["Sb", "4b", 0, 0.5, 0], ["O", "4c", 0, 0.1353, 0.25], ["O", "4c", 0, 0.4362, 0.25], ["O", "4c", 0, 0.8703, 0.25], ["O", "16h", 0.1925, 0.3772, 0.5289]], "relaxed_in": "r²SCAN", "starting_structure": "a calculated one from the Materials Project"}, "ground_state": {"method": "r²SCAN", "program": "our DFT code", "energy_above_hull_meV_per_atom": 0, "magnetic_order_without_4f_moments": "none"}, "run_times": {"this_property": ["Our DFT code, r²SCAN single point with Bader charges (22 atoms, 128 k-points): 48 s on 4 vCPUs (AMD EPYC)."]}}